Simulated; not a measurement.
{"formula": "PtCu3", "space_group": "Pm-3m", "property": "surface energy and work function", "of": {"face": "(1 0 0)", "terminations": ["PtCu, with 2 Cu at 1.84 Å beneath it as cut", "2 Cu, with PtCu at 1.84 Å beneath it as cut"]}, "method": {"name": "r²SCAN on a slab", "program": "dft", "known_error": "In our r²SCAN tests, work functions were 0.2 eV too low on average and up to 0.7 (37 faces of 16 crystals), and five elements' mean surface energies within 21% of measurement; compounds' are untested."}, "notes": ["The surface stress is rough: in our test on one face of a metal, it went from 0.8 to 1.9 N/m with the mesh and the thickness.", "The cut breaks 29.5 Cu–Cu (2.61 Å) and 29.5 Pt–Cu (2.61 Å) bonds per nm², for the two new faces together.", "The slab's two sides differ, so its energy and stress are their means, and any pair of numbers is in the order of the terminations.", "The slab is bare and stoichiometric. A learned potential (PET-OMat) chose its cut and starting positions, from which r²SCAN relaxed it, with its middle held. A reconstruction may have been missed, and no other thickness was tried.", "The values leave out spin–orbit coupling."], "values": {"mean_surface_energy_J_per_m2": 1.91, "work_function_eV": [5.22, 4.58], "mean_tensile_surface_stress_averaged_over_directions_N_per_m": 2.1, "outer_atoms_move_out_from_slab_middle_A": [{"Pt": -0.02, "Cu": -0.04}, {"Cu": -0.06}]}, "structure": {"cell": {"a": 3.684}, "sites": [["Pt", "1a", 0, 0, 0], ["Cu", "3c", 0, 0.5, 0.5]], "relaxed_in": "r²SCAN", "starting_structure": "a calculated one from the Materials Project", "slab": {"atoms": 16, "thickness_A": 14.7, "surface_cell": {"a": 3.68, "b": 3.68, "gamma": 90.0}}}, "ground_state": {"method": "r²SCAN", "program": "dft", "energy_above_hull_meV_per_atom": 0, "magnetic_order": "none"}, "run_times": {"this_property": ["The learned potential PET-OMat, first guess at the structure, which DFT may not use (4 atoms): 12 s on 4 vCPUs (AMD EPYC).", "The learned potential PET-OMat, screening and relaxations of candidate slabs, 3 runs (at most 112 atoms): from 24 s (1 face) to 61 s (8 faces) on 16 vCPUs, summing to 1.9 min.", "r²SCAN relaxation in a fixed cell, 4 runs (cell with vacuum): from 31 s (28 atoms, 49 k-points, 3 steps) to 9.0 min (48 atoms, 35 k-points, 3 steps) on 16 vCPUs (AMD EPYC), summing to 13 min.", "r²SCAN single point, 3 runs (cell with vacuum): from 24 s (28 atoms, 121 k-points) to 7.5 min (48 atoms, 88 k-points) on 16 vCPUs (AMD EPYC), summing to 9.0 min.", "r²SCAN single point, 5 runs: from 23 s (4 atoms, 4,050 k-points) to 2.6 min (8 atoms, 2,200 k-points) on 4 vCPUs (Intel Xeon), summing to 7.9 min.", "Together these used 6.8 vCPU-hours.", "These runs were for 4 cuts of its faces together."]}}